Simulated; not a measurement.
{"material": "amorphous SiO₂/largely crystalline HfO₂ with an oxide layer of 75% Ba and 25% Ga", "family": "dipole layers between amorphous silica and largely crystalline hafnia", "design": {"dopant": "Ba", "codopant": "Ga", "share": 25}, "added_cations_1e14_per_cm2": {"Ba": 5.44, "Ga": 1.81}, "method": "Learned potentials made this structure. NEP89 quenched the two films, and PET-MAD relaxed them, and then, with every mass set to 25 u, melted the middle of the stack at 5000 K, held it at 3200 K for 4.5 ps, cooled it to 1400 K in 9 ps and then to 100 K, and relaxed it. r²SCAN at 500 eV (PAW, Γ point, dipole correction) then relaxed it for up to 12 steps, towards 0.12 eV/Å. Atoms tagged 0 stayed where the potentials put them, and those tagged 2 moved as one body. The undoped stacks' and crystalline oxides' values were calculated beforehand in the DFT code, with the same PAW files. A threshold shift is the vacuum step of a blank, which is the same stack with a layer of HfO₂, less this stack's.", "check_against_measurements": "This method missed its check: for six elements, differences between mean shifts were 0.32 V off, where 0.25 was allowed and predicting no change gives 0.44. That supports a large change's direction, and not its size. The other quantities are unchecked. No measured shift was compared for Ba. No measured shift was compared for Ga.", "limits": "There is no silicon channel, gate metal or fixed charge, and the layer was put at the interface by hand. The potentials have no explicit long-range electrostatics. PET-MAD's energies favour large dipoles more than r²SCAN's do, so it probably exaggerates differences between layers. The slab's free faces can set its gap. The melt's height is fixed by an assumed volume for each oxide, which the added thickness mostly repeats.", "note": "This is one small glass. Its step scatters from glass to glass by 0.6 to 1.2 V, depending on the layer, so only the mean of many is a prediction. A state's shares are as the DFT code divides it among the atoms, and another division would give other shares.", "zero_of_the_shifts": "The blank only adds HfO₂ to HfO₂, which should shift nothing, yet its vacuum step lies 0.26 ± 0.05 V from that of the stack with no layer, for an unknown cause. So the zero of these shifts is unsure by about that much, and those from the blank were mostly more negative than the measured ones.", "threshold_shift_of_all_cells_V": {"mean": -0.986, "standard_error": 0.088, "cells": 128, "mean_from_the_stack_with_no_layer": -0.721}, "r2SCAN": {"vacuum_step_hafnia_less_silica_eV": -0.015, "slab_gap_eV": 4.126, "highest_filled_state_shares": {"O": 0.94, "Si": 0.0, "Hf": 0.04, "Ba": 0.01, "Ga": 0.01}, "lowest_empty_state_shares": {"O": 0.67, "Si": 0.19, "Hf": 0.03, "Ba": 0.09, "Ga": 0.02}, "threshold_shift_V": -1.675, "largest_force_left_eV_per_angstrom": 0.089, "dopants": {"Ba": {"effective_coordination_number": 5.62, "oxygen_bond_angstrom": 2.684, "share_of_its_oxygens_on_Si": 0.37, "share_of_its_oxygens_on_Hf": 0.59}, "Ga": {"effective_coordination_number": 3.84, "oxygen_bond_angstrom": 1.852, "share_of_its_oxygens_on_Si": 0.0, "share_of_its_oxygens_on_Hf": 0.88}}, "Si_O_Si_bridges": 45, "oxygens_on_one_Si": 6, "O_O_bonds": 0}, "structure_from_the_learned_potentials": {"cell_angstrom": [10.5, 10.5, 29.0], "elements": "O O O O O O O O O Si O O Si Si O Si Si Si O O O O O O O Si O O O O O Si O O O O O O O O O O Si Si Si O Si O O O Si O O O Si Si O O Si Si Si O Si O Si Si O O Si O Si Si O Hf O O O O O O O Hf Hf O O O Hf Hf O Hf O O O Hf Hf O Hf O O O Hf O O O O O O Hf O O O O Hf O O Hf O Hf Hf O O O O Hf O Hf O O O O O Hf O Hf Hf O Hf Hf O Hf O Hf O O O Ba Ba Ga O Ba O Ba O O Ba O O Ba Ga O O", "tags": "10010001001010111010110111011000110111100011001000000010111011111011000022212112122111212112221111111212121121222111112212211211122222122122212211111111111111111", "positions_angstrom": [[3.137, 1.796, 10.286], [7.977, 2.748, 6.71], [0.426, 9.484, 7.292], [1.365, 1.756, 12.767], [2.584, 2.646, 5.582], [4.185, 0.449, 6.044], [9.515, 9.741, 5.106], [1.749, 5.5, 9.806], [2.039, 4.202, 7.609], [7.746, 1.691, 7.906], [10.222, 10.385, 12.028], [6.371, 1.012, 7.449], [2.36, 0.78, 9.286], [0.568, 9.525, 5.666], [5.854, 4.715, 12.565], [5.301, 5.001, 9.408], [4.866, 7.349, 11.364], [9.56, 9.828, 8.08], [8.168, 8.761, 12.022], [1.297, 8.131, 5.168], [8.239, 5.806, 10.192], [3.111, 9.832, 9.378], [8.597, 4.931, 5.468], [7.433, 8.218, 14.507], [7.697, 2.354, 9.365], [2.304, 5.724, 11.331], [0.085, 3.268, 6.08], [9.92, 7.682, 13.868], [5.794, 6.098, 10.628], [8.351, 9.051, 7.325], [9.152, 0.88, 7.91], [5.559, 10.349, 6.702], [3.68, 10.424, 12.301], [3.306, 7.018, 11.111], [2.138, 6.81, 7.344], [0.949, 0.728, 10.052], [9.319, 9.503, 9.686], [4.741, 2.266, 12.343], [1.185, 6.133, 12.34], [9.245, 4.48, 8.052], [2.243, 1.184, 7.735], [7.773, 6.522, 7.42], [7.293, 5.278, 11.553], [4.182, 1.082, 11.332], [9.147, 3.828, 6.544], [1.614, 5.299, 5.286], [4.691, 3.822, 11.864], [8.038, 7.598, 5.083], [1.598, 0.23, 5.333], [6.657, 4.666, 8.679], [1.607, 3.85, 6.09], [4.051, 5.562, 8.602], [10.165, 6.702, 6.448], [6.602, 9.758, 5.562], [8.302, 2.341, 10.849], [1.216, 6.734, 6.009], [9.902, 2.431, 11.132], [5.287, 0.497, 10.235], [4.74, 9.672, 9.444], [2.69, 1.112, 6.165], [8.421, 7.742, 13.337], [5.112, 7.649, 12.884], [8.868, 9.941, 11.201], [5.298, 8.482, 10.333], [0.473, 1.277, 11.528], [8.066, 5.465, 8.6], [4.971, 3.698, 10.265], [7.789, 3.683, 11.579], [8.619, 6.443, 6.047], [5.19, 9.317, 7.934], [2.451, 5.576, 8.357], [8.099, 9.102, 5.713], [5.5, 3.885, 22.1], [4.03, 7.385, 23.487], [2.735, 2.138, 23.862], [9.457, 0.719, 17.837], [5.177, 9.135, 23.913], [6.764, 5.596, 20.308], [4.319, 5.296, 16.898], [8.03, 3.886, 21.91], [6.463, 7.286, 18.282], [6.617, 5.635, 22.391], [1.366, 2.138, 22.387], [1.955, 2.12, 20.107], [6.758, 9.128, 20.258], [1.883, 10.1, 15.182], [1.367, 9.137, 22.385], [0.376, 5.649, 18.358], [10.428, 2.135, 23.914], [2.799, 0.223, 19.784], [9.361, 5.612, 19.928], [2.736, 9.14, 23.86], [2.734, 5.641, 23.861], [4.03, 0.385, 23.49], [8.356, 3.726, 19.835], [6.999, 0.07, 18.059], [2.932, 3.99, 19.828], [1.369, 7.412, 18.25], [3.895, 1.263, 15.612], [4.728, 9.023, 16.556], [5.653, 9.188, 18.477], [2.78, 7.387, 21.903], [1.555, 9.218, 20.343], [5.175, 5.634, 23.912], [9.639, 2.134, 19.88], [7.985, 5.638, 23.866], [1.715, 0.325, 18.061], [0.358, 2.036, 18.087], [0.25, 3.887, 22.101], [4.288, 0.502, 18.415], [0.251, 7.387, 22.1], [10.429, 9.137, 23.913], [9.281, 7.386, 23.493], [7.157, 4.283, 18.125], [8.024, 4.748, 15.295], [5.475, 5.441, 18.654], [0.764, 2.114, 16.058], [3.2, 10.268, 16.67], [4.029, 3.884, 23.491], [8.03, 0.386, 21.908], [4.667, 3.565, 19.099], [7.986, 2.138, 23.867], [8.032, 7.385, 21.908], [2.11, 1.83, 14.694], [1.493, 5.578, 20.222], [6.618, 2.137, 22.392], [3.941, 8.852, 19.537], [9.694, 3.853, 17.949], [7.071, 2.123, 20.161], [2.78, 0.387, 21.904], [5.502, 0.387, 22.1], [9.283, 0.385, 23.491], [0.252, 0.386, 22.096], [1.365, 5.638, 22.387], [2.537, 7.463, 19.826], [5.177, 2.136, 23.917], [6.618, 9.136, 22.39], [8.328, 0.352, 19.583], [5.504, 7.386, 22.099], [9.28, 3.886, 23.494], [7.986, 9.139, 23.865], [8.13, 7.267, 19.681], [2.778, 3.887, 21.906], [10.427, 5.637, 23.915], [0.992, 5.623, 16.32], [5.85, 2.203, 17.292], [10.364, 4.878, 14.086], [2.598, 4.718, 16.427], [1.869, 3.961, 18.107], [5.723, 9.962, 13.888], [2.682, 3.714, 14.892], [10.022, 8.915, 16.732], [3.91, 5.937, 19.749], [7.918, 6.244, 12.713], [5.872, 6.113, 14.873], [3.231, 4.519, 11.956], [7.932, 0.801, 11.362], [1.67, 8.638, 12.956], [8.463, 4.964, 16.969], [9.101, 6.598, 17.653], [9.152, 8.947, 19.382]]}, "structure_after_r2SCAN": {"cell_angstrom": [10.5, 10.5, 29.0], "elements": "O O O O O O O O O Si O O Si Si O Si Si Si O O O O O O O Si O O O O O Si O O O O O O O O O O Si Si Si O Si O O O Si O O O Si Si O O Si Si Si O Si O Si Si O O Si O Si Si O Hf O O O O O O O Hf Hf O O O Hf Hf O Hf O O O Hf Hf O Hf O O O Hf O O O O O O Hf O O O O Hf O O Hf O Hf Hf O O O O Hf O Hf O O O O O Hf O Hf Hf O Hf Hf O Hf O Hf O O O Ba Ba Ga O Ba O Ba O O Ba O O Ba Ga O O", "tags": "10010001001010111010110111011000110111100011001000000010111011111011000022212112122111212112221111111212121121222111112212211211122222122122212211111111111111111", "positions_angstrom": [[3.106, 1.713, 10.279], [7.977, 2.748, 6.71], [0.426, 9.484, 7.292], [1.36, 1.597, 12.628], [2.584, 2.646, 5.582], [4.185, 0.449, 6.044], [9.515, 9.741, 5.106], [1.73, 5.467, 9.783], [2.039, 4.202, 7.609], [7.746, 1.691, 7.906], [10.147, 10.301, 11.968], [6.371, 1.012, 7.449], [2.342, 0.714, 9.265], [0.568, 9.525, 5.666], [5.834, 4.635, 12.512], [5.294, 4.969, 9.398], [4.863, 7.264, 11.364], [9.56, 9.828, 8.08], [8.088, 8.695, 12.001], [1.297, 8.131, 5.168], [8.236, 5.766, 10.194], [3.078, 9.759, 9.338], [8.597, 4.931, 5.468], [7.493, 8.113, 14.523], [7.664, 2.35, 9.356], [2.293, 5.594, 11.318], [0.085, 3.268, 6.08], [9.922, 7.56, 13.735], [5.798, 6.039, 10.616], [8.351, 9.051, 7.325], [9.152, 0.88, 7.91], [5.559, 10.349, 6.702], [3.655, 10.349, 12.289], [3.314, 6.88, 11.136], [2.138, 6.81, 7.344], [0.903, 0.614, 9.964], [9.257, 9.448, 9.658], [4.773, 2.18, 12.29], [1.155, 5.971, 12.307], [9.245, 4.48, 8.052], [2.243, 1.184, 7.735], [7.773, 6.522, 7.42], [7.26, 5.212, 11.549], [4.157, 1.003, 11.327], [9.147, 3.828, 6.544], [1.614, 5.299, 5.286], [4.684, 3.73, 11.823], [8.038, 7.598, 5.083], [1.598, 0.23, 5.333], [6.657, 4.666, 8.679], [1.607, 3.85, 6.09], [4.051, 5.562, 8.602], [10.165, 6.702, 6.448], [6.602, 9.758, 5.562], [8.266, 2.284, 10.837], [1.216, 6.734, 6.009], [9.875, 2.336, 11.062], [5.256, 0.423, 10.222], [4.704, 9.609, 9.438], [2.69, 1.112, 6.165], [8.406, 7.648, 13.293], [5.16, 7.567, 12.865], [8.783, 9.871, 11.173], [5.227, 8.387, 10.293], [0.422, 1.157, 11.437], [8.066, 5.465, 8.6], [4.963, 3.642, 10.212], [7.806, 3.633, 11.579], [8.619, 6.443, 6.047], [5.19, 9.317, 7.934], [2.451, 5.576, 8.357], [8.099, 9.102, 5.713], [5.382, 3.303, 21.817], [3.912, 6.804, 23.204], [2.617, 1.557, 23.579], [9.407, 0.174, 17.614], [5.059, 8.553, 23.63], [6.655, 5.05, 20.026], [4.183, 4.933, 16.676], [7.912, 3.305, 21.627], [6.356, 6.719, 17.948], [6.499, 5.053, 22.108], [1.248, 1.556, 22.104], [1.83, 1.542, 19.779], [6.613, 8.534, 19.967], [1.86, 9.713, 14.931], [1.249, 8.555, 22.102], [0.261, 5.094, 18.111], [10.31, 1.553, 23.631], [2.706, -0.369, 19.508], [9.254, 5.039, 19.68], [2.618, 8.558, 23.577], [2.616, 5.06, 23.578], [3.912, -0.197, 23.207], [8.251, 3.168, 19.566], [6.95, -0.513, 17.772], [2.827, 3.43, 19.553], [1.263, 6.832, 17.983], [3.88, 0.811, 15.442], [4.691, 8.525, 16.218], [5.583, 8.627, 18.192], [2.662, 6.805, 21.62], [1.468, 8.637, 20.059], [5.057, 5.053, 23.63], [9.543, 1.597, 19.648], [7.866, 5.056, 23.584], [1.646, -0.241, 17.784], [0.304, 1.493, 17.886], [0.132, 3.306, 21.818], [4.237, -0.067, 18.176], [0.133, 6.806, 21.817], [10.31, 8.555, 23.63], [9.163, 6.805, 23.21], [7.048, 3.751, 17.848], [7.929, 4.369, 15.023], [5.352, 4.896, 18.403], [0.733, 1.648, 15.872], [3.164, 9.769, 16.424], [3.911, 3.303, 23.208], [7.912, -0.195, 21.625], [4.549, 3.016, 18.779], [7.868, 1.557, 23.585], [7.914, 6.804, 21.626], [2.098, 1.428, 14.539], [1.375, 5.0, 19.947], [6.5, 1.555, 22.11], [3.808, 8.248, 19.137], [9.582, 3.286, 17.684], [6.958, 1.554, 19.844], [2.662, -0.194, 21.621], [5.384, -0.195, 21.818], [9.165, -0.196, 23.208], [0.133, -0.195, 21.814], [1.247, 5.057, 22.104], [2.435, 6.882, 19.551], [5.059, 1.554, 23.634], [6.5, 8.555, 22.107], [8.252, -0.209, 19.321], [5.386, 6.804, 21.817], [9.162, 3.304, 23.211], [7.868, 8.558, 23.583], [8.024, 6.693, 19.4], [2.66, 3.305, 21.623], [10.309, 5.055, 23.632], [0.839, 5.096, 16.063], [5.822, 1.646, 17.101], [10.246, 4.546, 13.834], [2.5, 4.296, 16.201], [1.778, 3.458, 17.837], [5.757, 9.837, 13.859], [2.676, 3.289, 14.698], [9.982, 8.395, 16.506], [3.812, 5.348, 19.543], [7.875, 6.177, 12.693], [5.872, 6.04, 14.923], [3.201, 4.37, 11.897], [7.87, 0.745, 11.324], [1.598, 8.497, 12.731], [8.365, 4.411, 16.71], [8.983, 6.052, 17.423], [9.048, 8.384, 19.183]]}, "run_times": ["melt and quench of 2 cells with the learned potential PET-MAD, 64 runs (161 atoms): 2,061 to 5,702 s each on 4 vCPUs (AMD EPYC, Intel Xeon).", "r²SCAN relaxation, 128 runs (161 atoms): 118 to 1,322 s each on 16 vCPUs (AMD EPYC, Intel Xeon).", "HSE06 single point, 4 runs (161 atoms): 533 to 965 s each on 16 vCPUs (AMD EPYC, Intel Xeon)."]}